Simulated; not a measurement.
{"material": "amorphous Ti₀.₆Zn₀.₄O₁.₆ on SiGe", "family": "amorphous insulators on silicon, germanium and other cubic channels", "design": {"channel": "SiGe", "host": "Ti", "guest": "Zn", "share": 0.4, "nitrogen": 0}, "what": "one periodic stack of amorphous Ti₀.₆Zn₀.₄O₁.₆ and SiGe(001), with two interfaces", "formula": "Ti30Zn20Ge44O96Si44", "method": "A stack is periodic, with two abrupt interfaces on SiGe(001), and has no native oxide, interlayer, hydrogen or fixed charge. The insulator has just enough extra anions to take the electrons of the faces' cut bonds. The channel is an unstrained, ordered cell of eight atoms, and not a random alloy. The insulator was melted and quenched between the faces by the learned potential PET-MAD, with every mass set to 25 u, under restraints that keep the channel whole, its back bonds free of anions, the anions apart and the film unpolarised. Then r²SCAN relaxed it for up to about eight steps at one k-point, with the channel's inner planes held, and lined up the two sides by the potentials at their atoms. The insulator's edges are medians over 6 cells of the glass alone, which PET-MAD quenched and r²SCAN relaxed. They are from PBE0 with 1/ε∞ of exact exchange, in one snapshot of PET-MAD's zero-point and 300 K vibrations. The channel's edges are HSE06's at r²SCAN's lattice, with the valence edge raised as spin–orbit coupling raises r²SCAN's. The code is our DFT code, but for the channel's lattice and spin–orbit shift and the glass's ε∞, which are VASP's.", "check_against_measurements": {"summary": "This method failed its check, against internal photoemission from one group on 12 channels and photoemission from seven groups on silicon. Between channels, a change in the insulator's conduction edge over the channel's valence edge was 0.68 eV off (root mean square), where 0.5 was allowed and predicting no change gives 0.70. A change of insulator was 0.69 eV off for electrons, against 0.64, and 0.87 for holes, against 0.92. Without silica, both were about twice as far off as predicting no change. Against internal photoemission, the conduction edges of insulators other than silica lay 0.5 eV too low on silicon, on average, and 0.5 eV too high on germanium. Barriers for holes were 0.7 eV too high on average, and Al₂O₃'s and HfO₂'s on silicon 0.9 to 2.3 eV too high. Nine of the alloy channels weren't compared, SiGe among them. The channel's gap, which the barrier for electrons subtracts, is unchecked, as are the density, the permittivity and the bonds.", "properties": {}}, "caveats": ["The potential feels no long-range field, and it sets where the ions near the interface end up, and so the interface's dipole. Melting eight pairs again in r²SCAN moved their mean barriers by up to 0.7 eV, and the standard errors leave that out.", "A stack has a gap if r²SCAN gives it over 0.3 eV at its one k-point. The others are averaged in, and the mean is unsound if they are the majority.", "By our own rule, a cell is partly crystallised if its cations' strongest Bragg peak is over half a perfect crystal's. Glassy ones have 0.15 to 0.4 of it, and some lie between.", "The hybrid's gaps of these glasses can miss those of real films by about 2 eV either way. Silica's is 9.9 eV against a measured 8.9 (Afanas'ev and Stesmans, 2000)."], "this_stack": {"electron_barrier_ev": 0.714, "hole_barrier_ev": 3.336, "r2scan_gap_at_one_k_point_ev": 0.672}, "mean_of_all_stacks": {"electron_barrier_ev": 0.916, "hole_barrier_ev": 3.134, "percent_with_a_gap": 100.0}, "partly_crystallised": false, "strongest_bragg_peak_of_the_cations": 0.217, "mean_atom_of_the_channel_faces": {"bonds_to_insulator_anions": 2.0, "bonds_to_insulator_cations": 0.062, "bonds_along_the_face": 0.0, "share_with_under_four_bonds": 0.0}, "largest_force_left_ev_angstrom": 0.111, "quench_ps": 15.0, "structure_from_learned_potential": {"lattice_angstrom": [[11.106, 0.0, 0.0], [0.0, 11.106, 0.0], [0.0, 0.0, 31.419]], "sites_fractional": [["Si", 0.9654, 0.9518, 0.4488], ["Ge", 0.2734, 0.2649, 0.4415], ["Si", 0.9949, 0.4344, 0.4557], ["Ge", 0.2755, 0.772, 0.4393], ["Si", 0.4866, 0.9799, 0.4405], ["Ge", 0.7554, 0.2522, 0.4501], ["Si", 0.5507, 0.5589, 0.4468], ["Ge", 0.7521, 0.7648, 0.4283], ["Si", 0.1258, 0.3736, 0.3996], ["Ge", 0.389, 0.1266, 0.398], ["Si", 0.1185, 0.8776, 0.4005], ["Ge", 0.3927, 0.6274, 0.3984], ["Si", 0.6298, 0.3837, 0.4049], ["Ge", 0.8805, 0.1192, 0.4044], ["Si", 0.6157, 0.8861, 0.3916], ["Ge", 0.8865, 0.6283, 0.3945], ["Si", 0.0048, 0.2447, 0.3562], ["Ge", 0.2464, 0.0052, 0.3555], ["Si", 0.0125, 0.7537, 0.3526], ["Ge", 0.2487, 0.5047, 0.3558], ["Si", 0.5106, 0.2579, 0.3559], ["Ge", 0.7524, 0.0098, 0.3537], ["Si", 0.5031, 0.7509, 0.3511], ["Ge", 0.7485, 0.4973, 0.3548], ["Si", 0.1223, 0.125, 0.3093], ["Ge", 0.3778, 0.375, 0.3093], ["Si", 0.1223, 0.625, 0.3093], ["Ge", 0.3778, 0.875, 0.3093], ["Si", 0.6223, 0.125, 0.3093], ["Ge", 0.8778, 0.375, 0.3093], ["Si", 0.6223, 0.625, 0.3093], ["Ge", 0.8778, 0.875, 0.3093], ["Si", 0.0027, 0.0, 0.2651], ["Ge", 0.2472, 0.25, 0.2651], ["Si", 0.0027, 0.5, 0.2651], ["Ge", 0.2472, 0.75, 0.2651], ["Si", 0.5027, 0.0, 0.2651], ["Ge", 0.7472, 0.25, 0.2651], ["Si", 0.5027, 0.5, 0.2651], ["Ge", 0.7472, 0.75, 0.2651], ["Si", 0.1223, 0.375, 0.2209], ["Ge", 0.3778, 0.125, 0.2209], ["Si", 0.1223, 0.875, 0.2209], ["Ge", 0.3778, 0.625, 0.2209], ["Si", 0.6223, 0.375, 0.2209], ["Ge", 0.8778, 0.125, 0.2209], ["Si", 0.6223, 0.875, 0.2209], ["Ge", 0.8778, 0.625, 0.2209], ["Si", 0.0027, 0.25, 0.1767], ["Ge", 0.2472, 0.0, 0.1767], ["Si", 0.0027, 0.75, 0.1767], ["Ge", 0.2472, 0.5, 0.1767], ["Si", 0.5027, 0.25, 0.1767], ["Ge", 0.7472, 0.0, 0.1767], ["Si", 0.5027, 0.75, 0.1767], ["Ge", 0.7472, 0.5, 0.1767], ["Si", 0.1223, 0.125, 0.1326], ["Ge", 0.3778, 0.375, 0.1326], ["Si", 0.1223, 0.625, 0.1326], ["Ge", 0.3778, 0.875, 0.1326], ["Si", 0.6223, 0.125, 0.1326], ["Ge", 0.8778, 0.375, 0.1326], ["Si", 0.6223, 0.625, 0.1326], ["Ge", 0.8778, 0.875, 0.1326], ["Si", 0.0051, 0.998, 0.0868], ["Ge", 0.2466, 0.2479, 0.0864], ["Si", 0.0033, 0.5016, 0.0875], ["Ge", 0.2527, 0.7443, 0.0884], ["Si", 0.4992, 0.0026, 0.0904], ["Ge", 0.753, 0.2424, 0.089], ["Si", 0.5065, 0.4979, 0.0878], ["Ge", 0.7497, 0.7463, 0.086], ["Si", 0.1209, 0.375, 0.0428], ["Ge", 0.3785, 0.1199, 0.0433], ["Si", 0.1247, 0.8658, 0.0449], ["Ge", 0.3888, 0.6253, 0.0431], ["Si", 0.6255, 0.3649, 0.0466], ["Ge", 0.8837, 0.124, 0.0419], ["Si", 0.6151, 0.8782, 0.0477], ["Ge", 0.8852, 0.6244, 0.0399], ["Si", 0.9849, 0.2696, 0.9978], ["Ge", 0.2673, 0.9702, 0.9991], ["Si", 0.0362, 0.7276, 0.9969], ["Ge", 0.245, 0.5121, 0.9993], ["Si", 0.5207, 0.2283, 0.0022], ["Ge", 0.7234, 0.0164, 0.0029], ["Si", 0.4873, 0.776, 0.0003], ["Ge", 0.7675, 0.4681, 0.0015], ["O", 0.1336, 0.9337, 0.6173], ["O", 0.1251, 0.5736, 0.7131], ["O", 0.7011, 0.9356, 0.6054], ["O", 0.3768, 0.8585, 0.9818], ["O", 0.5838, 0.3591, 0.5375], ["O", 0.0114, 0.9005, 0.8002], ["O", 0.7622, 0.5562, 0.8044], ["O", 0.0672, 0.2015, 0.9627], ["O", 0.3465, 0.5101, 0.7223], ["O", 0.0569, 0.0044, 0.6996], ["O", 0.4898, 0.6236, 0.8099], ["Zn", 0.3094, 0.9232, 0.6076], ["Zn", 0.6797, 0.5659, 0.6692], ["O", 0.0751, 0.1875, 0.5574], ["O", 0.4253, 0.7174, 0.7103], ["Zn", 0.1437, 0.5878, 0.514], ["O", 0.2831, 0.1705, 0.7016], ["Ti", 0.2718, 0.4704, 0.6033], ["O", 0.476, 0.6349, 0.8889], ["Zn", 0.1367, 0.1156, 0.6112], ["O", 0.4424, 0.2868, 0.9644], ["O", 0.2022, 0.0221, 0.7712], ["O", 0.8808, 0.3504, 0.4672], ["Zn", 0.9722, 0.7511, 0.9005], ["O", 0.2565, 0.378, 0.6562], ["Ti", 0.9955, 0.0023, 0.8423], ["O", 0.3353, 0.309, 0.7718], ["Ti", 0.8365, 0.5598, 0.8577], ["Zn", 0.3859, 0.1792, 0.5742], ["O", 0.0098, 0.1734, 0.8797], ["O", 0.4222, 0.9375, 0.661], ["O", 0.362, 0.3264, 0.4849], ["Ti", 0.8023, 0.1694, 0.7688], ["Ti", 0.9572, 0.5858, 0.5983], ["O", 0.3404, 0.4566, 0.8639], ["O", 0.4052, 0.8426, 0.5667], ["O", 0.9593, 0.5725, 0.4427], ["O", 0.674, 0.0659, 0.8818], ["O", 0.8804, 0.3616, 0.9814], ["O", 0.6413, 0.1379, 0.7915], ["Zn", 0.3546, 0.71, 0.5369], ["Ti", 0.4088, 0.1053, 0.675], ["O", 0.9861, 0.7787, 0.7269], ["O", 0.6332, 0.8727, 0.7122], ["O", 0.8053, 0.6886, 0.6828], ["O", 0.8009, 0.6614, 0.9071], ["O", 0.8208, 0.3187, 0.7984], ["Zn", 0.2461, 0.3874, 0.8185], ["O", 0.9651, 0.6577, 0.8484], ["Zn", 0.7244, 0.3723, 0.5786], ["O", 0.2369, 0.7144, 0.4902], ["Ti", 0.5188, 0.8126, 0.678], ["O", 0.5385, 0.1004, 0.5624], ["Ti", 0.9214, 0.0994, 0.6775], ["Ti", 0.1387, 0.1344, 0.9142], ["O", 0.0328, 0.9811, 0.4933], ["O", 0.7131, 0.2881, 0.7295], ["O", 0.3101, 0.1061, 0.6232], ["Ti", 0.6423, 0.631, 0.9206], ["O", 0.6728, 0.4052, 0.6423], ["O", 0.6357, 0.5251, 0.7273], ["Ti", 0.2681, 0.6488, 0.6933], ["O", 0.1356, 0.6248, 0.9851], ["Zn", 0.4501, 0.9698, 0.5294], ["Ti", 0.7111, 0.4393, 0.7699], ["Zn", 0.0065, 0.3477, 0.5507], ["O", 0.3003, 0.4793, 0.9462], ["O", 0.8292, 0.6997, 0.5943], ["Zn", 0.8282, 0.8562, 0.7209], ["Ti", 0.6105, 0.9806, 0.7611], ["Ti", 0.0799, 0.367, 0.659], ["O", 0.1592, 0.1833, 0.4688], ["O", 0.6111, 0.7217, 0.6417], ["O", 0.6579, 0.6562, 0.456], ["O", 0.5717, 0.7265, 0.9634], ["O", 0.9616, 0.478, 0.6591], ["Ti", 0.1291, 0.8746, 0.756], ["Ti", 0.5023, 0.7761, 0.8447], ["Zn", 0.3032, 0.0072, 0.8211], ["Ti", 0.514, 0.4888, 0.8474], ["O", 0.074, 0.4365, 0.4998], ["O", 0.2895, 0.0623, 0.5358], ["Ti", 0.9512, 0.2844, 0.8378], ["Zn", 0.1336, 0.1458, 0.7345], ["O", 0.5094, 0.3216, 0.8812], ["Zn", 0.486, 0.5904, 0.7501], ["Ti", 0.0719, 0.4594, 0.7582], ["O", 0.1131, 0.4283, 0.5995], ["Ti", 0.0645, 0.8594, 0.6627], ["O", 0.126, 0.3351, 0.7195], ["O", 0.7664, 0.1536, 0.658], ["O", 0.9943, 0.8006, 0.9566], ["O", 0.1801, 0.7192, 0.8879], ["Ti", 0.665, 0.0955, 0.6032], ["Zn", 0.1313, 0.6826, 0.8282], ["Ti", 0.4346, 0.4156, 0.5255], ["Zn", 0.5658, 0.1705, 0.8576], ["O", 0.1569, 0.0068, 0.8664], ["Zn", 0.6411, 0.1864, 0.5138], ["O", 0.8543, 0.8591, 0.4591], ["O", 0.6753, 0.5103, 0.9586], ["O", 0.3144, 0.5456, 0.5504], ["O", 0.0233, 0.7005, 0.6468], ["Ti", 0.3755, 0.3428, 0.9144], ["O", 0.3796, 0.877, 0.8573], ["O", 0.8791, 0.4504, 0.573], ["O", 0.906, 0.1212, 0.8131], ["O", 0.3698, 0.3495, 0.5794], ["O", 0.2166, 0.0001, 0.9455], ["O", 0.621, 0.1333, 0.9855], ["O", 0.7787, 0.0005, 0.7514], ["O", 0.1607, 0.5325, 0.7979], ["O", 0.4899, 0.0757, 0.7346], ["Zn", 0.2433, 0.875, 0.8996], ["Ti", 0.9584, 0.6284, 0.6998], ["Zn", 0.3, 0.6054, 0.9009], ["O", 0.5479, 0.0338, 0.4829], ["O", 0.898, 0.9175, 0.8787], ["O", 0.0549, 0.6412, 0.5614], ["O", 0.565, 0.3813, 0.7972], ["O", 0.6569, 0.5135, 0.8735], ["O", 0.0243, 0.2096, 0.6475], ["O", 0.4816, 0.5496, 0.4921], ["O", 0.6306, 0.8076, 0.8801], ["O", 0.9231, 0.5132, 0.7444], ["Ti", 0.6463, 0.2763, 0.6763], ["O", 0.8856, 0.9161, 0.6598], ["Ti", 0.3239, 0.3482, 0.7121], ["O", 0.3851, 0.8837, 0.4588], ["O", 0.5613, 0.8725, 0.7988], ["Ti", 0.7363, 0.9317, 0.8982], ["O", 0.4811, 0.2922, 0.7056], ["O", 0.7521, 0.195, 0.5706], ["Ti", 0.7679, 0.8008, 0.6308], ["O", 0.4256, 0.1391, 0.819], ["O", 0.9105, 0.416, 0.8691], ["O", 0.2152, 0.7765, 0.7855], ["O", 0.1993, 0.8082, 0.6967], ["Ti", 0.1412, 0.0943, 0.5152], ["O", 0.5471, 0.1644, 0.644], ["O", 0.2918, 0.6098, 0.6386], ["O", 0.2598, 0.2341, 0.9002], ["O", 0.7539, 0.9415, 0.9551], ["O", 0.9267, 0.1789, 0.7267], ["Ti", 0.484, 0.2209, 0.7735], ["O", 0.0776, 0.3215, 0.8042]]}, "structure_after_r2scan": {"lattice_angstrom": [[11.106, 0.0, 0.0], [0.0, 11.106, 0.0], [0.0, 0.0, 31.419]], "sites_fractional": [["Si", 0.9595, 0.9524, 0.4469], ["Ge", 0.2666, 0.266, 0.4403], ["Si", 0.991, 0.4338, 0.4549], ["Ge", 0.2707, 0.7727, 0.4378], ["Si", 0.4821, 0.9804, 0.4398], ["Ge", 0.7509, 0.2519, 0.4509], ["Si", 0.545, 0.5588, 0.4467], ["Ge", 0.7472, 0.7625, 0.4282], ["Si", 0.1226, 0.3749, 0.3987], ["Ge", 0.3846, 0.1279, 0.3978], ["Si", 0.1139, 0.8766, 0.4], ["Ge", 0.3899, 0.6289, 0.3981], ["Si", 0.628, 0.3844, 0.4059], ["Ge", 0.8751, 0.1198, 0.4045], ["Si", 0.6132, 0.8855, 0.392], ["Ge", 0.8803, 0.6295, 0.3934], ["Si", 0.0016, 0.2428, 0.3559], ["Ge", 0.2445, 0.0033, 0.3551], ["Si", 0.0101, 0.7519, 0.3521], ["Ge", 0.2484, 0.5038, 0.3551], ["Si", 0.5094, 0.2586, 0.3559], ["Ge", 0.751, 0.0078, 0.3533], ["Si", 0.502, 0.7509, 0.3507], ["Ge", 0.7456, 0.4956, 0.3546], ["Si", 0.1223, 0.125, 0.3093], ["Ge", 0.3778, 0.375, 0.3093], ["Si", 0.1223, 0.625, 0.3093], ["Ge", 0.3778, 0.875, 0.3093], ["Si", 0.6223, 0.125, 0.3093], ["Ge", 0.8778, 0.375, 0.3093], ["Si", 0.6223, 0.625, 0.3093], ["Ge", 0.8778, 0.875, 0.3093], ["Si", 0.0027, 0.0, 0.2651], ["Ge", 0.2472, 0.25, 0.2651], ["Si", 0.0027, 0.5, 0.2651], ["Ge", 0.2472, 0.75, 0.2651], ["Si", 0.5027, 0.0, 0.2651], ["Ge", 0.7472, 0.25, 0.2651], ["Si", 0.5027, 0.5, 0.2651], ["Ge", 0.7472, 0.75, 0.2651], ["Si", 0.1223, 0.375, 0.2209], ["Ge", 0.3778, 0.125, 0.2209], ["Si", 0.1223, 0.875, 0.2209], ["Ge", 0.3778, 0.625, 0.2209], ["Si", 0.6223, 0.375, 0.2209], ["Ge", 0.8778, 0.125, 0.2209], ["Si", 0.6223, 0.875, 0.2209], ["Ge", 0.8778, 0.625, 0.2209], ["Si", 0.0027, 0.25, 0.1767], ["Ge", 0.2472, 0.0, 0.1767], ["Si", 0.0027, 0.75, 0.1767], ["Ge", 0.2472, 0.5, 0.1767], ["Si", 0.5027, 0.25, 0.1767], ["Ge", 0.7472, 0.0, 0.1767], ["Si", 0.5027, 0.75, 0.1767], ["Ge", 0.7472, 0.5, 0.1767], ["Si", 0.1223, 0.125, 0.1326], ["Ge", 0.3778, 0.375, 0.1326], ["Si", 0.1223, 0.625, 0.1326], ["Ge", 0.3778, 0.875, 0.1326], ["Si", 0.6223, 0.125, 0.1326], ["Ge", 0.8778, 0.375, 0.1326], ["Si", 0.6223, 0.625, 0.1326], ["Ge", 0.8778, 0.875, 0.1326], ["Si", 0.0024, 0.9995, 0.0869], ["Ge", 0.2444, 0.2495, 0.0868], ["Si", 0.0001, 0.5041, 0.0873], ["Ge", 0.2509, 0.746, 0.0883], ["Si", 0.4966, 0.0039, 0.0902], ["Ge", 0.7503, 0.2438, 0.0889], ["Si", 0.5038, 0.4995, 0.0879], ["Ge", 0.7479, 0.7479, 0.0863], ["Si", 0.1166, 0.3751, 0.0429], ["Ge", 0.3739, 0.1216, 0.0428], ["Si", 0.1209, 0.8672, 0.0446], ["Ge", 0.3852, 0.6255, 0.0423], ["Si", 0.6208, 0.3659, 0.0464], ["Ge", 0.879, 0.1236, 0.0412], ["Si", 0.6123, 0.8786, 0.0474], ["Ge", 0.8802, 0.6265, 0.0389], ["Si", 0.9783, 0.272, 0.9987], ["Ge", 0.2625, 0.9708, 0.9993], ["Si", 0.0316, 0.7306, 0.9968], ["Ge", 0.2362, 0.5143, 0.0004], ["Si", 0.5167, 0.2293, 0.0022], ["Ge", 0.7163, 0.018, 0.0028], ["Si", 0.4818, 0.7786, 0.0007], ["Ge", 0.7629, 0.4681, 0.0022], ["O", 0.1171, 0.9367, 0.6164], ["O", 0.1074, 0.5766, 0.7127], ["O", 0.6808, 0.9357, 0.6068], ["O", 0.3717, 0.8605, 0.9813], ["O", 0.5693, 0.3592, 0.5381], ["O", 0.9934, 0.9088, 0.7988], ["O", 0.7436, 0.5583, 0.804], ["O", 0.0567, 0.2033, 0.962], ["O", 0.3279, 0.5131, 0.7226], ["O", 0.0397, 0.0074, 0.6987], ["O", 0.4742, 0.6262, 0.8101], ["Zn", 0.2914, 0.9252, 0.6047], ["Zn", 0.6594, 0.5665, 0.6695], ["O", 0.0612, 0.1915, 0.5563], ["O", 0.4075, 0.7209, 0.7111], ["Zn", 0.1314, 0.5953, 0.5131], ["O", 0.2668, 0.1741, 0.7004], ["Ti", 0.2559, 0.4735, 0.6026], ["O", 0.4604, 0.6341, 0.8893], ["Zn", 0.1186, 0.1179, 0.6101], ["O", 0.4365, 0.2858, 0.9639], ["O", 0.1888, 0.023, 0.7703], ["O", 0.8799, 0.3467, 0.4676], ["Zn", 0.9563, 0.7516, 0.9008], ["O", 0.239, 0.3815, 0.6558], ["Ti", 0.9783, 0.0064, 0.8427], ["O", 0.3158, 0.3088, 0.771], ["Ti", 0.8222, 0.5651, 0.8566], ["Zn", 0.3679, 0.1823, 0.5726], ["O", 0.0, 0.1759, 0.8782], ["O", 0.4016, 0.9367, 0.6599], ["O", 0.3534, 0.3275, 0.4843], ["Ti", 0.7843, 0.1719, 0.7691], ["Ti", 0.9392, 0.5891, 0.5974], ["O", 0.3236, 0.4578, 0.8639], ["O", 0.3922, 0.8448, 0.5655], ["O", 0.9518, 0.5699, 0.4412], ["O", 0.656, 0.0644, 0.8798], ["O", 0.8749, 0.3632, 0.9809], ["O", 0.623, 0.1412, 0.7907], ["Zn", 0.3487, 0.711, 0.5349], ["Ti", 0.3891, 0.1036, 0.6732], ["O", 0.9677, 0.7813, 0.7261], ["O", 0.6154, 0.8762, 0.7111], ["O", 0.7877, 0.6879, 0.6821], ["O", 0.7901, 0.6626, 0.9066], ["O", 0.8049, 0.322, 0.7977], ["Zn", 0.2307, 0.3884, 0.8184], ["O", 0.9487, 0.6651, 0.8465], ["Zn", 0.7104, 0.3716, 0.5783], ["O", 0.2303, 0.7154, 0.4889], ["Ti", 0.5003, 0.8139, 0.6779], ["O", 0.5213, 0.1031, 0.5632], ["Ti", 0.9036, 0.1021, 0.6774], ["Ti", 0.1271, 0.134, 0.9148], ["O", 0.0253, 0.9834, 0.4919], ["O", 0.6974, 0.2909, 0.7291], ["O", 0.2925, 0.1082, 0.622], ["Ti", 0.6318, 0.6294, 0.9214], ["O", 0.6552, 0.4064, 0.642], ["O", 0.6168, 0.5267, 0.7274], ["Ti", 0.2506, 0.6526, 0.6936], ["O", 0.1319, 0.6287, 0.9839], ["Zn", 0.4387, 0.9718, 0.5284], ["Ti", 0.691, 0.4398, 0.7704], ["Zn", 0.9942, 0.3532, 0.5487], ["O", 0.2898, 0.478, 0.9467], ["O", 0.8088, 0.7007, 0.5935], ["Zn", 0.8123, 0.8611, 0.721], ["Ti", 0.5917, 0.9835, 0.7608], ["Ti", 0.0632, 0.3694, 0.6581], ["O", 0.1509, 0.1869, 0.4682], ["O", 0.592, 0.7203, 0.642], ["O", 0.652, 0.6562, 0.4569], ["O", 0.5635, 0.7293, 0.9626], ["O", 0.9462, 0.4821, 0.6581], ["Ti", 0.111, 0.8776, 0.7559], ["Ti", 0.4863, 0.7769, 0.8448], ["Zn", 0.2849, 0.0092, 0.822], ["Ti", 0.4963, 0.4933, 0.849], ["O", 0.0681, 0.4409, 0.4994], ["O", 0.2763, 0.0628, 0.5351], ["Ti", 0.937, 0.287, 0.8375], ["Zn", 0.1188, 0.1474, 0.7339], ["O", 0.4947, 0.3268, 0.8805], ["Zn", 0.4673, 0.5925, 0.7506], ["Ti", 0.0558, 0.4616, 0.7574], ["O", 0.0977, 0.4305, 0.5987], ["Ti", 0.0473, 0.8619, 0.6616], ["O", 0.1068, 0.3375, 0.7184], ["O", 0.7486, 0.1563, 0.6581], ["O", 0.9883, 0.8023, 0.9559], ["O", 0.1665, 0.7189, 0.8871], ["Ti", 0.6469, 0.0964, 0.6035], ["Zn", 0.1166, 0.6835, 0.828], ["Ti", 0.422, 0.4188, 0.5252], ["Zn", 0.5486, 0.1742, 0.8582], ["O", 0.1405, 0.0055, 0.8662], ["Zn", 0.6311, 0.1871, 0.5139], ["O", 0.8488, 0.8598, 0.4581], ["O", 0.6699, 0.511, 0.9588], ["O", 0.3024, 0.55, 0.5507], ["O", 0.0044, 0.7042, 0.6458], ["Ti", 0.363, 0.343, 0.9158], ["O", 0.3629, 0.8774, 0.8568], ["O", 0.8638, 0.4513, 0.5726], ["O", 0.8858, 0.125, 0.8139], ["O", 0.3514, 0.3517, 0.5784], ["O", 0.2083, 0.0014, 0.9454], ["O", 0.6165, 0.1355, 0.9842], ["O", 0.7599, 0.0039, 0.7508], ["O", 0.1441, 0.5327, 0.7976], ["O", 0.4712, 0.0789, 0.7343], ["Zn", 0.228, 0.8747, 0.9004], ["Ti", 0.9398, 0.6304, 0.6996], ["Zn", 0.2835, 0.6045, 0.9023], ["O", 0.5408, 0.0332, 0.4832], ["O", 0.8815, 0.9186, 0.8779], ["O", 0.0367, 0.6428, 0.5602], ["O", 0.5458, 0.3828, 0.7969], ["O", 0.6431, 0.5168, 0.8736], ["O", 0.0076, 0.2111, 0.6469], ["O", 0.4723, 0.5517, 0.4919], ["O", 0.6171, 0.806, 0.8792], ["O", 0.9071, 0.5167, 0.7439], ["Ti", 0.6289, 0.2784, 0.6765], ["O", 0.8673, 0.9175, 0.6599], ["Ti", 0.3088, 0.3509, 0.7113], ["O", 0.3795, 0.8844, 0.4576], ["O", 0.5438, 0.8746, 0.7982], ["Ti", 0.7197, 0.9324, 0.8977], ["O", 0.4651, 0.299, 0.7055], ["O", 0.7378, 0.1936, 0.5714], ["Ti", 0.7493, 0.8006, 0.6309], ["O", 0.4076, 0.1409, 0.8193], ["O", 0.8987, 0.4224, 0.8671], ["O", 0.196, 0.7758, 0.784], ["O", 0.1804, 0.8109, 0.6959], ["Ti", 0.1286, 0.0983, 0.5141], ["O", 0.5293, 0.1639, 0.6448], ["O", 0.2748, 0.6131, 0.639], ["O", 0.2494, 0.2322, 0.9009], ["O", 0.7416, 0.9426, 0.9539], ["O", 0.9096, 0.1798, 0.7267], ["Ti", 0.4645, 0.2221, 0.7735], ["O", 0.0625, 0.3208, 0.8033]]}, "definitions": "The barrier for holes is the channel's valence edge less the insulator's, and that for electrons is the insulator's conduction edge less the channel's. By our own rule, the glass's valence edge passes over one filled level for every 20 anions, which in oxides usually puts it 0.2 to 0.7 eV under the highest, and with nitrogen can put it further. Its conduction edge passes over up to as many empty levels that are spread over fewer than ten atoms.", "run_times": ["r²SCAN and HSE06 on the channel's crystal in our DFT code (8 atoms): 40 s on 16 vCPUs (AMD EPYC).", "melt, quench and vibrations of the glass with PET-MAD, 6 runs (117 atoms): 964 to 1,126 s each on 4 vCPUs (Intel Xeon).", "r²SCAN relaxation of the glass in our DFT code, 6 runs (117 atoms): 205 to 996 s each on 16 vCPUs (AMD EPYC, Intel Xeon).", "levels of the glass in our DFT code, once with HSE06 and twice with dielectric-dependent PBE0, 6 runs (117 atoms): 366 to 647 s each on 16 vCPUs (AMD EPYC, Intel Xeon).", "melt and quench of the insulator on the channel with PET-MAD, 10 runs (234 atoms): 597 to 1,031 s each on 16 vCPUs (AMD EPYC, Intel Xeon).", "r²SCAN relaxation of the stack in our DFT code, 10 runs (234 atoms): 188 to 335 s each on 16 vCPUs (AMD EPYC)."]}